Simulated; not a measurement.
{"formula": "Ca4MgSn3", "space_group": "I4/mcm", "property": "Bader charges", "method": {"name": "r²SCAN, with Bader's analysis of the density", "program": "our DFT code", "known_error": "In our tests on over 100 crystals, our DFT code's and VASP's mean charges of an element differed by 0.01 e in the median, and by about 0.3 e at most, in perchlorates, where our DFT code's match a calculation with all the electrons."}, "notes": ["Sites are numbered by element in the order of the structure's list, and are given only where an element's atoms differ by 0.05 e or more.", "A Bader charge is not an oxidation state: in a salt it's usually smaller, and in an alloy it also counts how the atoms share the space.", "Our own script averages the atoms' charges, and gives any maximum of the density on a bond between two like atoms of a non-metal or metalloid to those atoms.", "Electrons between the atoms, as in an electride, count as an atom's unless the density has a maximum there.", "The values leave out spin–orbit coupling."], "values": {"mean_charges_e": {"Ca": 1.33, "Mg": 1.4, "Sn": -2.24}, "charges_of_unlike_sites_e": {"Sn1": -1.71, "Sn2": -2.5}, "mean_basin_volumes_Å3": {"Ca": 16.0, "Mg": 9.2, "Sn": 51.7}}, "structure": {"cell": {"a": 12.296, "c": 6.042}, "sites": [["Ca", "16k", 0.0832, 0.2176, 0], ["Mg", "4b", 0, 0.5, 0.25], ["Sn", "4a", 0, 0, 0.25], ["Sn", "8h", 0.1512, 0.6512, 0]], "relaxed_in": "r²SCAN", "starting_structure": "a calculated one from the Materials Project"}, "ground_state": {"method": "r²SCAN", "program": "our DFT code", "energy_above_hull_meV_per_atom": 13, "magnetic_order": "none"}, "run_times": {"this_property": ["Our DFT code, r²SCAN single point with Bader charges (16 atoms, 192 k-points): 45 s on 4 vCPUs (AMD EPYC)."]}}